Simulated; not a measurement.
{"formula": "Ba2Nb15O32", "space_group": "R-3", "property": "a calculation that gave no result", "of": {"calculation": "small strains"}, "method": {"name": "small strains, for the crystal as relaxed in r²SCAN", "program": "The DFT code for the ground state"}, "notes": ["The remaining notes are on the crystal's structure and ground state.", "Without a U, r²SCAN can turn an insulating oxide or halide with moments into a metal.", "r²SCAN can give a metal moments that are too large, or that the real one lacks, and can choose the wrong order."], "structure": {"cell": {"a": 7.804, "c": 35.6}, "sites": [["Ba", "6c", 0, 0, 0.3617], ["Nb", "3a", 0, 0, 0], ["Nb", "6c", 0, 0, 0.1393], ["Nb", "18f", 0.0233, 0.2167, 0.533], ["Nb", "18f", 0.0685, 0.4786, 0.4003], ["O", "6c", 0, 0, 0.238], ["O", "18f", 0.014, 0.2175, 0.0321], ["O", "18f", 0.031, 0.2328, 0.4316], ["O", "18f", 0.0577, 0.2344, 0.2934], ["O", "18f", 0.0622, 0.2353, 0.8959], ["O", "18f", 0.0705, 0.2396, 0.1668]], "relaxed_in": "r²SCAN", "starting_structure": "a calculated one from the Materials Project"}, "ground_state": {"method": "r²SCAN", "program": "dft", "energy_above_hull_meV_per_atom": 0, "magnetic_order": "ferromagnetic"}, "notes_on_the_results": {"notes": ["A strained cell's electrons did not reach self-consistency.", "The remaining notes are on the crystal's structure and ground state.", "The ground state's Fermi level lies less than 0.1 eV above a gap of about 1.1 eV, with 1 electron between them for every 49 atoms."]}, "run_times": {"this_calculation": ["r²SCAN relaxation in a fixed cell for the elastic constants (49 atoms, 6×6×6 k-mesh, spin-polarised, 15 steps): 3.2 h on 16 vCPUs (AMD EPYC).", "r²SCAN relaxation in a fixed cell for the elastic constants, with its SCF unconverged, 4 runs (49 atoms, 6×6×6 k-mesh, spin-polarised): 41 to 93 min each on 16 vCPUs (AMD EPYC), summing to 4.4 h.", "Together these used 121 vCPU-hours."]}}